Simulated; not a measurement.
{"formula": "NbPdAu", "space_group": "I4mm", "property": "relaxed structure and formation energy", "method": {"name": "r²SCAN", "program": "our DFT code", "known_error": "On alloys and other crystals with few anions or none in our tests, it missed measured formation enthalpies by 0.05 eV per atom and volumes by 1.5% on average. Its competing phases and elements may have used any of our builds. Put on one zero, their energies agreed within 0.13 meV per atom in nine of ten, but about one magnetic run in fifty ended in another state."}, "notes": ["A learned potential took the relaxation's first steps, and DFT finished it. No distortion of lower symmetry was looked for, except any that an order of spins or orbitals brings, so the crystal may be unstable against one.", "The values with spin–orbit coupling rest on a further run, with no atom moved. All the others leave it out. In our tests on six compounds, our DFT code and VASP differed by 0.01 eV per atom on average in the coupling's effect on the formation energy.", "The hull is built from a list of measured and predicted phases of these elements, in the same method. Most of those were relaxed by a learned potential and then loosely by DFT, which in a few left the potential's cell as it was.", "In our tests the cohesive energies of 22 transition metals missed by 0.4 eV per atom on average, and a compound carries its elements' errors in proportion.", "The states at the Fermi level are averaged over about 0.1 eV.", "The formation energy is relative to bcc Nb, fcc Pd (ferromagnetic in r²SCAN, unlike the real metal; the moments lower that metal by about 10 meV per Pd atom) and fcc Au."], "structure": {"cell": {"a": 2.855, "c": 12.171}, "sites": [["Nb", "2a", 0, 0, 0], ["Pd", "2a", 0, 0, 0.342], ["Au", "2a", 0, 0, 0.6709]], "relaxed_in": "r²SCAN", "before_relaxation": {"source": "a calculated one from the Alexandria database", "space_group": "I4mm", "cell": {"a": 2.884, "c": 12.239}, "sites": [["Nb", "2a", 0, 0, 0], ["Pd", "2a", 0, 0, 0.3431], ["Au", "2a", 0, 0, 0.6709]]}}, "values": {"formation_energy_eV_per_atom": -0.254, "energy_above_hull_meV_per_atom": 88, "cohesive_energy_eV_per_atom": 4.91, "band_gap_eV": 0.0, "states_at_fermi_level_per_eV_per_atom": 0.72, "unenhanced_sommerfeld_coefficient_mJ_per_K2_per_mol_of_atoms": 1.7, "density_g_per_cm3": 13.27, "volume_Å3_per_atom": 16.53, "magnetic_order": "none", "formation_energy_with_spin_orbit_eV_per_atom": -0.268, "band_gap_with_spin_orbit_eV": 0.0, "states_at_fermi_level_with_spin_orbit_per_eV_per_atom": 0.72, "dimensions_of_bonding": 3, "is_polar": true, "nearest_neighbours_Å": {"Nb–Pd": 2.79, "Au–Au": 2.85}, "neighbours": {"Nb": "4 Pd at 2.79 Å, 4 Nb at 2.85 Å and 4 Au at 2.90 Å [cuboctahedron]", "Pd": "4 Nb at 2.79 Å, 4 Pd at 2.85 Å and 4 Au at 2.90 Å [cuboctahedron]", "Au": "4 Au at 2.85 Å, 4 Nb at 2.90 Å and 4 Pd at 2.90 Å [cuboctahedron]"}, "lowest_mixture_of_other_formulas": [{"formula": "NbPd2Au2", "space_group": "C2/m", "share_of_atoms": 0.556, "formation_energy_eV_per_atom": -0.324, "structure_is_by_analogy": true}, {"formula": "Nb3Au2", "space_group": "I4/mmm", "share_of_atoms": 0.278, "formation_energy_eV_per_atom": -0.193, "structure_is_from": "the Materials Project"}, {"formula": "NbPd2", "space_group": "Immm", "share_of_atoms": 0.167, "formation_energy_eV_per_atom": -0.436, "structure_is_from": "the Materials Project"}], "energy_above_that_mixture_meV_per_atom": 53}, "notes_on_the_results": {"notes": ["The crystal lies 88 meV per atom above another structure of this formula, one from Alexandria in space group Pnma. That structure has a formation energy of −0.342 eV per atom and 16.3 Å³ per atom, and is listed with 12 atoms in its primitive cell. On its own mesh of k-points, that structure's gap is zero in r²SCAN.", "No lower state came from starting with parallel or opposed spins."]}, "run_times": {"relaxation_and_ground_state": ["The learned potential PET-MAD, first guess at the structure, which DFT may not use (3 atoms): 14 s on 4 vCPUs (AMD EPYC).", "Our DFT code, r²SCAN single point, 13 runs: from 5 s (3 atoms, 243 k-points, spin-polarised) to 31 s (6 atoms, 288 k-points, spin-polarised, light settings) on 4 vCPUs, summing to 3.3 min.", "Our DFT code, r²SCAN relaxation (3 atoms, 800 k-points, 6 steps): 9 s on 4 vCPUs (AMD EPYC).", "Our DFT code, r²SCAN relaxation (3 atoms, 4,608 k-points, 5 steps): 22 s on 16 vCPUs (Intel Xeon).", "Our DFT code, r²SCAN single point with band energies (3 atoms, 1,125 k-points, bands at 351 k-points): 16 s on 4 vCPUs (Intel Xeon).", "Our DFT code, r²SCAN single point with density of states (3 atoms, 3,087 k-points): 9 s on 4 vCPUs (AMD EPYC).", "Our DFT code, r²SCAN+SOC single point with density of states (3 atoms, 3,087 k-points): 18 s on 16 vCPUs (AMD EPYC).", "Together these used 27 vCPU-minutes."]}}